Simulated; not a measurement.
{"formula": "Co2ZrGe", "space_group": "Fm-3m", "property": "magnetocrystalline anisotropy and orbital moments", "method": {"name": "r²SCAN with spin–orbit coupling, by second variation with a local stand-in for r²SCAN's exchange–correlation kernel in the spins' response", "program": "dft", "known_error": "We haven't tested its orbital moments against measurements."}, "notes": ["Orbital moments are means over a site's atoms, within atomic spheres, in second variation, and positive where parallel to the atom's spin.", "The finest k-mesh has 729 points, with 43 empty bands and a smearing of 0.1 eV.", "The remaining notes are on the crystal's structure and ground state.", "r²SCAN puts the magnetic metals Cr, Fe and Co too low in energy beside many of their compounds, so one that has been made can seem unstable, most of all where that element is among its competing phases.", "r²SCAN can give a metal moments that are too large, or that the real one lacks, and can choose the wrong order."], "values": {"anisotropy_constant_MJ_per_m3": null, "spin_magnetisation_T": 0.42, "orbital_moments_μB": {"spins along a": {"Co": 0.035, "Zr": -0.006}}}, "structure": {"cell": {"a": 6.036}, "sites": [["Co", "8c", 0.25, 0.25, 0.25], ["Zr", "4a", 0, 0, 0], ["Ge", "4b", 0.5, 0.5, 0.5]], "relaxed_in": "r²SCAN", "starting_structure": "a calculated one from the Alexandria database"}, "ground_state": {"method": "r²SCAN", "program": "dft", "energy_above_hull_meV_per_atom": 87, "magnetic_order": "ferromagnetic"}, "notes_on_the_results": {"notes": ["Spin–orbit coupling is added to the collinear state by second variation. In r²SCAN the spin moments within atomic spheres are Co 1.21, Zr −0.15, Ge 0.04 μB.", "The crystal and its order are cubic, so to second order in the coupling no direction is favoured. The fourth-order constant that is left isn't calculated. In a metal it is usually some hundredths of a MJ/m³, but can be much more where an atom has a large orbital moment."]}, "run_times": {"this_property": ["r²SCAN single point with force-theorem magnetic anisotropy (4 atoms, 9×9×9 k-mesh, spin-polarised): 10 s on 4 vCPUs (AMD EPYC)."]}}